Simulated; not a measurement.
{"formula": "AgIn5Ga", "space_group": "C2/c", "property": "orbital make-up of the electronic states", "method": {"name": "r²SCAN, with Löwdin's projections of the states", "program": "our DFT code", "known_error": "In our tests on 61 crystals, our DFT code and VASP agreed within 0.05 eV on a centre and 1 point on a share nine times in ten, but another choice of orbitals often changes a share by 10 to 60% of itself, and typically moves a centre by 0.1 eV, or by 0.3 for an early metal's d and 0.7 for a metal's p."}, "notes": ["Our DFT code projects the states on free atoms' orbitals, made orthogonal by Löwdin's method, and our own script averages over energy, so counts and shares are approximate.", "A shell's centre is the mean energy of the middle 80% of its filled states, over all its element's atoms, and its marks are the means around their 10% and 90% points. Its count includes its share of the bonds, so a formally empty shell has one too.", "Energies are from the Fermi level, and states are counted down to −12 eV, or −17 for In 5s, In 5p, Ga 4s and Ga 4p. A shell may have gaps between its marks, so its centre is a mean and needn't be a level. Weight in a distant band can pull a mark far out, and the centre too.", "Densities of states are of both spins, and are converged to about 5%, except beside narrow peaks and in dips. Those at the Fermi level are averaged over about 0.1 eV, so beside a steep edge they take in its tail.", "The rest of the states lies in shells that aren't named, such as most elements' outer s, or in no orbital, as between the atoms. Most metals' empty p shells aren't projected on, so their neighbours' counts and shares take in part of that weight.", "These states are calculated without spin–orbit coupling, which would split In 5p."], "values": {"filled_shells": {"Ag 4d": {"electrons_per_atom": 9.7, "centre_eV": -5.46, "lower_mark_eV": -6.0, "upper_mark_eV": -4.4}, "In 5s": {"electrons_per_atom": 1.3, "centre_eV": -4.83, "lower_mark_eV": -8.5, "upper_mark_eV": -1.1}, "In 5p": {"electrons_per_atom": 1.8, "centre_eV": -3.55, "lower_mark_eV": -7.9, "upper_mark_eV": -0.5}, "Ga 4s": {"electrons_per_atom": 1.3, "centre_eV": -5.66, "lower_mark_eV": -9.1, "upper_mark_eV": -1.5}, "Ga 4p": {"electrons_per_atom": 2.0, "centre_eV": -3.42, "lower_mark_eV": -7.7, "upper_mark_eV": -0.6}}, "states_at_the_fermi_level_per_eV_per_atom": 0.41, "mean_states_per_eV_per_atom_in_ranges_from_the_fermi_level": {"−1.5 to 0 eV": 0.4, "−0.3 to 0 eV": 0.41, "0 to 0.3 eV": 0.39, "0 to 1.5 eV": 0.41}, "shares_at_the_fermi_level_percent": {"In 5p": 58, "In 5s": 20, "Ga 4p": 11, "Ga 4s": 4, "Ag 4d": 2, "the rest": 5}, "states_at_the_fermi_level_per_eV_per_atom_of_its_element": {"Ag 4d": 0.053, "In 5s": 0.12, "In 5p": 0.34, "Ga 4s": 0.11, "Ga 4p": 0.32}}, "structure": {"cell": {"a": 15.611, "b": 7.238, "c": 6.104, "beta": 103.06}, "sites": [["Ag", "4e", 0, 0.2334, 0.25], ["In", "4e", 0, 0.8399, 0.25], ["In", "8f", 0.1103, 0.4887, 0.5746], ["In", "8f", 0.1798, 0.1068, 0.3674], ["Ga", "4c", 0.25, 0.25, 0]], "relaxed_in": "r²SCAN", "starting_structure": "a calculated one from the Alexandria database"}, "ground_state": {"method": "r²SCAN", "program": "our DFT code", "energy_above_hull_meV_per_atom": 65, "magnetic_order": "none"}, "notes_on_the_results": {"notes": ["Within 1.5 eV of the Fermi level the density of states, per eV and atom and averaged over about 0.1 eV, is highest (0.46) at +1.25 eV. Within 1.5 eV of the Fermi level it is lowest (0.35) at −0.75 eV."]}, "run_times": {"this_property": ["Our DFT code, r²SCAN single point with density of states (14 atoms, 6×6×6 k-mesh, 1,100-point k-mesh for the density of states): 63 s on 16 vCPUs (Intel Xeon)."]}}